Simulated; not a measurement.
{"material": "Ir(001) on RuO₂(101) (rutile structure)", "family": "metal films on metallic oxides", "design": {"metal": "Ir(001)", "substrate": "RuO2(101)"}, "interface": "Ir(001) on RuO₂(101) (rutile structure)", "metal_structure": "fcc", "model": "A clean film on a clean face, at 0 K. It is strained to a common cell with at least six of its atoms to a layer, and never to a smaller one or a multiple of that, even where the two lattices match, so it usually meets the face at many different sites. The work of adhesion is the work to part them, or twice the metal's surface energy if that is less. The contact angle follows from it by the Young–Dupré equation.", "method": "r²SCAN+rVV10 with PAW at 450 eV, in the DFT code. The learned potential PET-MAD searched for the face's reconstruction and the film's placing, and DFT relaxed the lowest that it found, with the ceramic's lower half held and the film's outer layers rigid. There is no dipole correction. Each material's crystal and surface energy, and an insulator's band edges, were calculated once beforehand, and aren't among this design's timed runs.", "check_against_measurements": {"summary": "No measurement of wetting was found for these crystals, so the values are unchecked. On insulating oxides and halides, the same method's changes were 0.73 J/m² off, against 0.84 for predicting none.", "properties": {}}, "known_limit": "There is no Hubbard U, and no spin unless the metal is a magnet, so the oxide's metal ions at the cut face may be poorly described.", "work_of_adhesion_J_per_m2": 3.15, "work_to_part_J_per_m2": 3.15, "work_to_part_before_sides_relax_J_per_m2": 3.97, "work_to_part_by_PET_MAD_J_per_m2": 2.5, "given_back_as_sides_relax_J_per_m2": {"film": 0.15, "ceramic": 0.68}, "contact_angle_degrees": 97, "metal_surface_energy_J_per_m2": 3.55, "ceramic_surface_energy_mean_of_both_faces_J_per_m2": 1.82, "first_layer_above_highest_ceramic_atom_angstrom": 1.58, "first_layer_to_nearest_ceramic_atom": {"Ir–O": {"least_angstrom": 1.93, "mean_angstrom": 2.17, "film_atoms": 10, "film_atoms_near_the_least": 8, "near_means_within_angstrom": 0.35}, "Ir–Ru": {"least_angstrom": 2.64, "mean_angstrom": 2.83, "film_atoms": 10, "film_atoms_near_the_least": 8, "near_means_within_angstrom": 0.35}}, "in_the_top_angstrom_of_a_cell_of_the_bare_face": "2 O and 2 Ru", "area_angstrom2": 72.9, "film_principal_strains": [0.0031, -0.0115], "angle_as_laid_between_film_shortest_in_plane_bond_and_face_shortest_repeat_degrees": 0.0, "k_mesh": [5, 2, 1], "crystals": ["RuO₂ is indexed in P42/mnm, with a = 4.467 Å, c = 3.104 Å, as DFT relaxed it. It started from the Crystallography Open Database's entry 9007541, which PET-MAD relaxed first."], "structure_relaxed_by_PET_MAD": {"cell_angstrom": [[-5.439, 0.0, 0.0], [0.0, -13.401, 0.0], [0.0, 0.0, 27.594]], "elements": ["O", "O", "O", "O", "O", "O", "Ru", "Ru", "Ru", "Ru", "Ru", "Ru", "O", "O", "O", "O", "O", "O", "O", "O", "O", "O", "O", "O", "Ru", "Ru", "Ru", "Ru", "Ru", "Ru", "O", "O", "O", "O", "O", "O", "O", "O", "O", "O", "O", "O", "Ru", "Ru", "Ru", "Ru", "Ru", "Ru", "O", "O", "O", "O", "O", "O", "O", "O", "O", "O", "O", "O", "Ru", "Ru", "Ru", "Ru", "Ru", "Ru", "O", "O", "O", "O", "O", "O", "Ir", "Ir", "Ir", "Ir", "Ir", "Ir", "Ir", "Ir", "Ir", "Ir", "Ir", "Ir", "Ir", "Ir", "Ir", "Ir", "Ir", "Ir", "Ir", "Ir", "Ir", "Ir", "Ir", "Ir", "Ir", "Ir", "Ir", "Ir", "Ir", "Ir", "Ir", "Ir", "Ir", "Ir", "Ir", "Ir", "Ir", "Ir", "Ir", "Ir"], "positions_angstrom": [[-4.715, -5.763, 5.501], [-4.715, -1.296, 5.501], [-4.715, -10.23, 5.501], [-1.996, -5.409, 5.5], [-1.996, -0.942, 5.5], [-1.996, -9.876, 5.5], [-3.49, -9.053, 6.234], [-3.49, -4.586, 6.234], [-3.49, -0.119, 6.234], [-0.77, -6.584, 6.234], [-0.77, -2.117, 6.234], [-0.77, -11.05, 6.234], [-2.409, -7.6, 6.985], [-2.409, -3.133, 6.985], [-2.409, -12.066, 6.985], [-5.129, -8.037, 6.985], [-5.129, -3.57, 6.985], [-5.129, -12.504, 6.985], [-0.999, -5.828, 7.987], [-0.999, -1.361, 7.987], [-0.999, -10.294, 7.987], [-3.719, -5.341, 7.987], [-3.719, -0.874, 7.987], [-3.719, -9.808, 7.987], [-5.311, -8.917, 8.744], [-5.311, -4.45, 8.744], [-5.311, -13.384, 8.744], [-2.591, -6.719, 8.743], [-2.591, -2.252, 8.743], [-2.591, -11.186, 8.743], [-4.193, -7.57, 9.532], [-4.193, -3.103, 9.532], [-4.193, -12.037, 9.532], [-1.473, -8.065, 9.532], [-1.473, -3.598, 9.532], [-1.473, -12.532, 9.532], [-2.75, -5.851, 10.532], [-2.762, -1.389, 10.524], [-2.758, -10.318, 10.525], [-0.031, -5.319, 10.531], [-0.04, -0.853, 10.524], [-0.042, -9.781, 10.523], [-1.656, -8.931, 11.317], [-1.633, -4.46, 11.322], [-1.649, -0.001, 11.301], [-4.351, -6.709, 11.323], [-4.374, -2.236, 11.317], [-4.366, -11.168, 11.302], [-0.529, -7.544, 12.082], [-0.532, -3.067, 12.079], [-0.55, -11.99, 12.049], [-3.254, -8.103, 12.079], [-3.248, -3.625, 12.081], [-3.27, -12.581, 12.05], [-4.532, -5.886, 13.115], [-4.545, -1.408, 13.099], [-4.532, -10.326, 13.08], [-1.815, -5.285, 13.113], [-1.818, -0.849, 13.076], [-1.826, -9.764, 13.098], [-3.446, -9.002, 13.924], [-3.485, -4.478, 13.858], [-3.424, -13.456, 13.851], [-0.764, -6.691, 13.857], [-0.729, -2.171, 13.92], [-0.703, -11.118, 13.848], [-2.363, -7.484, 14.52], [-2.34, -3.029, 14.731], [-2.284, -12.023, 14.493], [-5.061, -8.143, 14.729], [-5.088, -3.686, 14.519], [-5.008, -12.552, 14.494], [-2.458, -9.604, 16.354], [-2.388, -6.907, 16.373], [-2.364, -4.299, 16.322], [-2.466, -1.519, 16.13], [-2.406, -12.295, 16.401], [-5.186, -9.651, 16.129], [-5.084, -6.872, 16.323], [-5.107, -4.264, 16.37], [-5.176, -1.568, 16.354], [-5.126, -12.275, 16.401], [-3.778, -10.93, 18.24], [-3.759, -8.266, 18.252], [-3.753, -5.592, 18.243], [-3.752, -2.898, 18.244], [-3.756, -0.248, 18.219], [-1.037, -10.92, 18.218], [-1.032, -8.271, 18.245], [-1.034, -5.575, 18.244], [-1.04, -2.902, 18.251], [-1.057, -0.238, 18.242], [-2.397, -9.604, 20.176], [-2.397, -6.924, 20.176], [-2.397, -4.244, 20.176], [-2.397, -1.564, 20.176], [-2.397, -12.284, 20.176], [-5.117, -9.604, 20.176], [-5.117, -6.924, 20.176], [-5.117, -4.244, 20.176], [-5.117, -1.564, 20.176], [-5.117, -12.284, 20.176], [-3.757, -10.944, 22.094], [-3.757, -8.264, 22.094], [-3.757, -5.584, 22.094], [-3.757, -2.904, 22.094], [-3.757, -0.224, 22.094], [-1.037, -10.944, 22.094], [-1.037, -8.264, 22.094], [-1.037, -5.584, 22.094], [-1.037, -2.904, 22.094], [-1.037, -0.224, 22.094]]}, "structure_relaxed_by_DFT": {"cell_angstrom": [[-5.439, 0.0, 0.0], [0.0, -13.401, 0.0], [0.0, 0.0, 27.594]], "elements": ["O", "O", "O", "O", "O", "O", "Ru", "Ru", "Ru", "Ru", "Ru", "Ru", "O", "O", "O", "O", "O", "O", "O", "O", "O", "O", "O", "O", "Ru", "Ru", "Ru", "Ru", "Ru", "Ru", "O", "O", "O", "O", "O", "O", "O", "O", "O", "O", "O", "O", "Ru", "Ru", "Ru", "Ru", "Ru", "Ru", "O", "O", "O", "O", "O", "O", "O", "O", "O", "O", "O", "O", "Ru", "Ru", "Ru", "Ru", "Ru", "Ru", "O", "O", "O", "O", "O", "O", "Ir", "Ir", "Ir", "Ir", "Ir", "Ir", "Ir", "Ir", "Ir", "Ir", "Ir", "Ir", "Ir", "Ir", "Ir", "Ir", "Ir", "Ir", "Ir", "Ir", "Ir", "Ir", "Ir", "Ir", "Ir", "Ir", "Ir", "Ir", "Ir", "Ir", "Ir", "Ir", "Ir", "Ir", "Ir", "Ir", "Ir", "Ir", "Ir", "Ir"], "positions_angstrom": [[-4.715, -5.763, 5.501], [-4.715, -1.296, 5.501], [-4.715, -10.23, 5.501], [-1.996, -5.409, 5.5], [-1.996, -0.942, 5.5], [-1.996, -9.876, 5.5], [-3.49, -9.053, 6.234], [-3.49, -4.586, 6.234], [-3.49, -0.119, 6.234], [-0.77, -6.584, 6.234], [-0.77, -2.117, 6.234], [-0.77, -11.05, 6.234], [-2.409, -7.6, 6.985], [-2.409, -3.133, 6.985], [-2.409, -12.066, 6.985], [-5.129, -8.037, 6.985], [-5.129, -3.57, 6.985], [-5.129, -12.504, 6.985], [-0.999, -5.828, 7.987], [-0.999, -1.361, 7.987], [-0.999, -10.294, 7.987], [-3.719, -5.341, 7.987], [-3.719, -0.874, 7.987], [-3.719, -9.808, 7.987], [-5.311, -8.917, 8.744], [-5.311, -4.45, 8.744], [-5.311, -13.384, 8.744], [-2.591, -6.719, 8.743], [-2.591, -2.252, 8.743], [-2.591, -11.186, 8.743], [-4.193, -7.57, 9.532], [-4.193, -3.103, 9.532], [-4.193, -12.037, 9.532], [-1.473, -8.065, 9.532], [-1.473, -3.598, 9.532], [-1.473, -12.532, 9.532], [-2.742, -5.844, 10.535], [-2.75, -1.384, 10.524], [-2.752, -10.31, 10.528], [-0.022, -5.323, 10.535], [-0.032, -0.857, 10.528], [-0.03, -9.784, 10.525], [-1.652, -8.933, 11.305], [-1.631, -4.453, 11.317], [-1.645, -0.007, 11.297], [-4.351, -6.715, 11.317], [-4.372, -2.234, 11.306], [-4.365, -11.161, 11.297], [-0.539, -7.541, 12.079], [-0.534, -3.066, 12.069], [-0.559, -11.981, 12.043], [-3.254, -8.102, 12.069], [-3.258, -3.627, 12.079], [-3.279, -12.588, 12.043], [-4.517, -5.904, 13.096], [-4.54, -1.412, 13.081], [-4.527, -10.32, 13.075], [-1.797, -5.265, 13.096], [-1.806, -0.847, 13.075], [-1.82, -9.756, 13.08], [-3.434, -9.01, 13.916], [-3.49, -4.506, 13.834], [-3.427, -13.469, 13.829], [-0.77, -6.662, 13.834], [-0.714, -2.158, 13.917], [-0.708, -11.099, 13.828], [-2.399, -7.462, 14.467], [-2.36, -3.011, 14.697], [-2.275, -12.036, 14.449], [-5.08, -8.158, 14.698], [-5.118, -3.707, 14.467], [-4.995, -12.532, 14.449], [-2.478, -9.611, 16.303], [-2.41, -6.906, 16.324], [-2.386, -4.311, 16.281], [-2.493, -1.508, 16.143], [-2.436, -12.28, 16.355], [-5.213, -9.661, 16.142], [-5.106, -6.858, 16.281], [-5.129, -4.263, 16.324], [-5.198, -1.558, 16.304], [-5.156, -12.29, 16.355], [-3.796, -10.932, 18.183], [-3.778, -8.272, 18.19], [-3.763, -5.583, 18.184], [-3.784, -2.902, 18.183], [-3.778, -0.243, 18.168], [-1.059, -10.927, 18.168], [-1.064, -8.267, 18.183], [-1.043, -5.586, 18.184], [-1.058, -2.898, 18.19], [-1.077, -0.238, 18.183], [-2.417, -9.605, 20.11], [-2.417, -6.925, 20.11], [-2.417, -4.245, 20.11], [-2.417, -1.564, 20.11], [-2.417, -12.285, 20.11], [-5.137, -9.605, 20.11], [-5.137, -6.925, 20.11], [-5.137, -4.245, 20.11], [-5.137, -1.564, 20.11], [-5.137, -12.285, 20.11], [-3.777, -10.945, 22.027], [-3.777, -8.265, 22.027], [-3.777, -5.585, 22.027], [-3.777, -2.904, 22.027], [-3.777, -0.224, 22.027], [-1.057, -10.945, 22.027], [-1.057, -8.265, 22.027], [-1.057, -5.585, 22.027], [-1.057, -2.904, 22.027], [-1.057, -0.224, 22.027]]}, "run_times": ["search of a film's placings with PET-MAD (112 atoms): 101 s on 16 vCPUs (AMD EPYC).", "r²SCAN+rVV10 relaxation of a slab, 5 runs (40 to 112 atoms): 51 to 355 s each on 16 vCPUs (AMD EPYC)."]}